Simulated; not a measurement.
{"formula": "C14H4O6", "space_group": "P2_1/c", "property": "spin–orbit splittings at the band edges", "method": {"name": "r²SCAN with spin–orbit coupling", "program": "dft", "known_error": "In our tests on 11 semiconductors with no atom heavier than tellurium, r²SCAN's split-off energies were typically 5% under the measured ones (in Carrier and Wei, arXiv:cond-mat/0403409), while its gaps are usually too narrow, and its spin splittings have had only one test against measurement (Sakano et al., arXiv:1205.3005)."}, "notes": ["The bands, and so the gap, were made self-consistent with spin–orbit coupling, with no atom moved.", "The crystal has an inversion, which with time reversal keeps every level twofold, so no band's spins are split.", "Coordinates of k are in the reciprocal axes of the conventional cell."], "caution": "The crystal's structure or ground state is in some doubt; see the notes after the results.", "structure": {"cell": {"a": 7.824, "b": 5.224, "c": 12.257, "beta": 107.52}, "sites": [["C", "4e", 0.0078, 0.103, 0.4643], ["C", "4e", 0.1328, 0.5807, 0.6868], ["C", "4e", 0.1486, 0.7035, 0.1142], ["C", "4e", 0.1793, 0.2024, 0.4739], ["C", "4e", 0.1963, 0.0877, 0.8983], ["C", "4e", 0.3153, 0.6009, 0.1231], ["C", "4e", 0.3306, 0.1037, 0.553], ["H", "4e", 0.4337, 0.6793, 0.1844], ["H", "4e", 0.4602, 0.1877, 0.5609], ["O", "4e", 0.0377, -0.0108, 0.8251], ["O", "4e", 0.2551, 0.0268, 0.2547], ["O", "4e", 0.3329, -0.0102, 0.895]], "relaxed_in": "r²SCAN+rVV10", "starting_structure": "a measured one from the Crystallography Open Database"}, "values": {"r²SCAN_gap_without_the_coupling_eV": 1.9, "r²SCAN_gap_with_the_coupling_eV": 1.9, "valence_top_at": "near k = (0, 0.4, 0)", "conduction_bottom_at": "near k = (0, 0.5, 0.17)", "valence_spin_splitting_meV": 0, "valence_spin_splitting_coefficient_α_eV_Å": 0, "conduction_spin_splitting_meV": 0, "conduction_spin_splitting_coefficient_α_eV_Å": 0}, "ground_state": {"method": "r²SCAN+rVV10", "program": "dft", "energy_above_hull_meV_per_atom": 211, "magnetic_order": "none"}, "notes_on_the_results": {"notes": ["Without the coupling, neither edge is a threefold level that lies clear of the other bands, so no split-off energy is given.", "The remaining notes are on the crystal's structure and ground state.", "Its volume ends 5% smaller than in the measured structure from which it began. The calculation leaves out thermal and zero-point expansion.", "In our tests on crystals of molecules, so narrow a gap in r²SCAN+rVV10 was typically 25 to 40% narrower than HSE06's, which may itself be too narrow."]}, "run_times": {"this_property": ["r²SCAN single point (48 atoms, 18 k-points): 14 s on 4 vCPUs (AMD EPYC).", "r²SCAN single point (48 atoms, 105 k-points): 11 s on 16 vCPUs (AMD EPYC).", "r²SCAN single point with band energies, 3 runs (48 atoms, 18 k-points): from 7 s (bands at 27 k-points) to 17 s (bands at 73 k-points) on 16 vCPUs (AMD EPYC), summing to 34 s.", "r²SCAN+SOC single point with band energies (48 atoms, 18 k-points, with a search for the band edges over many further k-points): 26 s on 16 vCPUs (AMD EPYC).", "Together these used 20 vCPU-minutes."]}}